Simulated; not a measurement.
{"material": "amorphous In₃₁Sn₃₁Si₂₈Mg₁₀ oxide", "family": "amorphous oxide semiconductors", "design": {"base": "In", "second": "Si", "second_percent": 28, "third": "Mg", "third_percent": 10, "fourth": "Sn", "fourth_percent": 31}, "nominal_atomic_percent": {"In": 11.29, "Mg": 3.64, "O": 63.57, "Si": 10.2, "Sn": 11.29}, "method": "One cell of this glass, which learned potentials quenched from the melt and DFT then relaxed. One cell's values scatter about the glass's. Springs kept the hot anions from pairing. So fast a quench leaves more disorder than a real glass has, and the composition may really crystallise or unmix. VASP then calculated the cells in r²SCAN+rVV10 at one k-point, without spin. A cell counts as relaxed if no force is over 0.15 eV/Å. A learned potential proposes how the ions follow a strain or a field, and directions in which it slides are pinned. That can leave one cell's modulus a fifth too high. The moduli are Voigt's averages, an upper bound. Neighbours are counted within 1.32 times the cation's usual distance to its three nearest anions, and their means are over the cations. The mean bond length averages each kind of bond's median. The formation energy is from the elements' crystals and molecules, whose runs had their own cutoff and k-meshes, with no correction. The electrons' responses are plain r²SCAN's. The spectrum is of independent electrons on a finer mesh, with the empty bands raised by HSE06's shift. Tauc's line is fitted where α is 30,000 to 200,000 per cm, and no gap is given where it ends well below the cells' lowest transitions. The index is at 633 nm, from ε∞ in a finite field, with that spectrum's dispersion.", "check_against_measurements": {"summary": "Against measurements on dense films and bulk glasses of oxides and oxynitrides, this method's mean error, and its root-mean-square error in a change, were: density 1% low and 5% (45 cases); Young's modulus 18% low and 21% (29 cases); index 1% high and 3% (34 cases); dielectric constant κ 3% low and 37% (76 cases); Tauc gap 13% low and 23% (31 cases, and 1 with no value). Over amorphous materials of all sorts, they were 1% high and 2% for 50 bond lengths, and 1% high and 13% for 53 coordination numbers. No formation energy or thermal conductivity was compared.", "properties": {"density": {"bar": "met", "least_change_taken_as_resolved": "12%"}, "Young's modulus": {"bar": "missed, with an error in a change of 21% (23% among films), against a bar of 11% and 64% for predicting no change", "least_change_taken_as_resolved": "26%"}, "refractive index": {"bar": "missed, with an error in a change of 4.1% among films, against a bar of 3.5% and 19% for predicting no change", "least_change_taken_as_resolved": "7%"}, "dielectric constant κ": {"bar": "missed, with an error in a change of 37% (45% among films), against a bar of 15% and 90% for predicting no change", "least_change_taken_as_resolved": "57%"}, "mean bond length": {"bar": "missed, with an error in a change of 2.7% among films, against a bar of 2% and 22% for predicting no change", "least_change_taken_as_resolved": "4%"}, "mean coordination number": {"bar": "missed, with an error in a change of 13% (15% among films), against a bar of 10% and 69% for predicting no change", "least_change_taken_as_resolved": "17%"}}}, "atoms_in_the_cell": {"In": 12, "Mg": 4, "O": 64, "Si": 10, "Sn": 11}, "density_g_per_cm3": 5.2, "youngs_modulus_gpa": 92.258, "mean_coordination": 5.108, "mean_bond_length_angstrom": 1.996, "formation_energy_ev_per_atom": -2.181, "bulk_modulus_gpa": 75.769, "shear_modulus_gpa": 35.564, "failures": [], "structure_from_the_learned_potential": {"cubic_cell_side_angstrom": 10.952, "positions_angstrom": {"In": [[6.521, 8.316, 5.27], [7.175, 8.387, 8.52], [6.998, 9.55, 0.286], [10.906, 7.953, 5.681], [9.351, 0.854, 1.724], [0.939, 3.564, 2.093], [4.068, 9.641, 3.027], [5.697, 1.078, 5.705], [4.028, 6.63, 1.209], [9.099, 0.042, 9.153], [9.364, 8.309, 2.997], [1.409, 9.606, 1.323]], "Mg": [[6.361, 1.449, 9.133], [5.801, 5.903, 7.137], [10.072, 4.878, 4.82], [0.875, 6.415, 2.789]], "O": [[8.785, 9.049, 1.192], [10.223, 6.829, 4.142], [7.323, 7.308, 6.796], [4.531, 0.602, 9.663], [3.575, 6.492, 10.083], [8.433, 4.378, 3.564], [0.673, 3.587, 10.89], [1.957, 7.098, 4.681], [5.184, 10.343, 1.091], [4.543, 8.661, 4.901], [6.952, 5.041, 8.522], [8.069, 0.309, 3.398], [6.991, 10.267, 5.585], [2.72, 0.022, 0.612], [5.63, 7.513, 2.121], [10.073, 1.086, 10.7], [6.964, 10.466, 9.223], [9.771, 2.865, 2.112], [9.661, 4.307, 8.569], [6.024, 5.252, 3.497], [0.057, 10.873, 2.489], [5.063, 7.645, 8.051], [2.246, 3.387, 6.18], [8.772, 0.936, 5.93], [5.103, 2.707, 1.671], [9.113, 6.428, 9.914], [2.573, 8.004, 8.145], [4.343, 0.231, 6.99], [0.28, 5.718, 6.412], [3.493, 3.657, 10.782], [5.561, 5.119, 0.546], [8.502, 4.017, 0.329], [2.205, 10.332, 3.55], [2.275, 10.874, 8.63], [0.97, 4.639, 3.955], [3.272, 2.349, 8.28], [1.85, 1.923, 2.77], [8.943, 8.992, 9.534], [6.411, 2.223, 7.255], [4.048, 9.039, 10.129], [9.503, 3.395, 6.095], [3.808, 6.044, 6.269], [7.887, 5.929, 1.644], [0.571, 9.281, 10.258], [6.076, 2.992, 10.157], [1.804, 4.648, 8.469], [9.413, 9.438, 4.794], [10.629, 7.897, 7.766], [6.485, 2.593, 4.136], [5.133, 0.335, 3.757], [0.608, 2.357, 8.01], [2.248, 5.475, 1.515], [10.5, 10.807, 7.639], [2.988, 8.289, 1.902], [6.607, 7.572, 10.383], [1.511, 9.258, 6.238], [8.535, 2.082, 8.788], [7.417, 0.748, 0.919], [7.538, 7.455, 3.723], [6.948, 4.619, 5.847], [0.721, 6.495, 10.057], [0.528, 1.043, 4.904], [0.119, 7.949, 1.686], [10.414, 5.262, 1.898]], "Si": [[5.039, 3.529, 0.258], [1.214, 0.656, 3.502], [4.036, 10.512, 10.841], [1.996, 3.174, 7.766], [8.42, 10.735, 4.905], [3.572, 0.756, 8.291], [9.049, 4.422, 1.917], [6.732, 6.486, 2.68], [3.868, 7.781, 9.139], [6.954, 4.147, 4.29]], "Sn": [[6.22, 1.303, 2.426], [7.924, 3.562, 7.416], [9.899, 2.988, 10.088], [3.123, 8.014, 6.103], [0.98, 9.473, 8.258], [10.523, 1.62, 6.48], [7.302, 5.598, 10.464], [2.092, 5.006, 10.461], [2.093, 5.21, 5.492], [10.745, 5.949, 8.378], [10.116, 7.915, 10.803]]}}, "structure_relaxed_by_dft": {"cubic_cell_side_angstrom": 10.927, "positions_angstrom": {"In": [[6.523, 8.277, 5.256], [7.177, 8.353, 8.482], [6.926, 9.467, 0.308], [10.918, 7.961, 5.658], [9.324, 0.874, 1.729], [0.962, 3.549, 2.091], [4.057, 9.6, 3.043], [5.689, 1.066, 5.692], [4.058, 6.621, 1.212], [9.068, 0.023, 9.172], [9.381, 8.349, 2.994], [1.41, 9.591, 1.317]], "Mg": [[6.374, 1.447, 9.126], [5.766, 5.872, 7.095], [10.049, 4.886, 4.798], [0.886, 6.408, 2.783]], "O": [[8.74, 8.992, 1.169], [10.224, 6.837, 4.12], [7.321, 7.249, 6.772], [4.53, 0.637, 9.635], [3.593, 6.49, 10.064], [8.415, 4.396, 3.534], [0.694, 3.58, 10.866], [1.975, 7.08, 4.699], [5.16, 10.359, 1.108], [4.543, 8.593, 4.885], [6.916, 5.028, 8.477], [8.024, 0.253, 3.386], [6.976, 10.222, 5.618], [2.695, 0.049, 0.597], [5.69, 7.56, 2.061], [10.066, 1.081, 10.686], [6.931, 10.415, 9.227], [9.767, 2.864, 2.138], [9.609, 4.322, 8.54], [6.014, 5.282, 3.457], [0.018, 10.818, 2.522], [5.024, 7.673, 7.974], [2.102, 3.346, 6.182], [8.726, 0.971, 5.893], [5.056, 2.668, 1.649], [9.082, 6.409, 9.875], [2.542, 7.973, 8.163], [4.306, 0.225, 6.955], [0.269, 5.71, 6.397], [3.492, 3.658, 10.713], [5.554, 5.103, 0.575], [8.52, 3.987, 0.311], [2.181, 10.269, 3.538], [2.271, 10.848, 8.648], [0.976, 4.636, 3.937], [3.23, 2.351, 8.25], [1.825, 1.894, 2.798], [8.942, 8.945, 9.48], [6.374, 2.219, 7.241], [4.075, 9.044, 10.108], [9.488, 3.403, 6.077], [3.793, 5.984, 6.286], [7.897, 5.919, 1.606], [0.561, 9.262, 10.243], [6.103, 3.017, 10.139], [1.777, 4.655, 8.458], [9.406, 9.425, 4.822], [10.606, 7.89, 7.736], [6.471, 2.598, 4.08], [5.118, 0.321, 3.762], [0.535, 2.366, 8.084], [2.276, 5.464, 1.523], [10.461, 10.795, 7.63], [3.001, 8.264, 1.884], [6.563, 7.51, 10.312], [1.548, 9.257, 6.241], [8.524, 2.06, 8.739], [7.403, 0.744, 0.9], [7.566, 7.452, 3.708], [6.918, 4.608, 5.808], [0.711, 6.487, 10.045], [0.545, 0.993, 4.956], [0.133, 7.94, 1.684], [10.417, 5.262, 1.88]], "Si": [[5.025, 3.522, 0.254], [1.191, 0.623, 3.529], [4.024, 10.524, 10.814], [1.933, 3.166, 7.782], [8.389, 10.705, 4.909], [3.555, 0.763, 8.267], [9.05, 4.418, 1.893], [6.762, 6.504, 2.647], [3.867, 7.785, 9.121], [6.932, 4.153, 4.245]], "Sn": [[6.191, 1.278, 2.405], [7.892, 3.555, 7.381], [9.927, 2.964, 10.008], [3.143, 7.982, 6.134], [0.965, 9.466, 8.247], [10.476, 1.626, 6.488], [7.288, 5.541, 10.417], [2.092, 5.019, 10.446], [2.074, 5.181, 5.492], [10.71, 5.951, 8.357], [10.089, 7.883, 10.786]]}}, "run_times": ["melt and quench on the learned potential PET-MAD-S 1.6 (with VASP's single points, to correct its pressure), 6 runs (96 to 104 atoms): 3,908 to 8,486 s each on 16 vCPUs (AMD EPYC).", "r²SCAN+rVV10 relaxation in VASP, 6 runs (96 to 104 atoms): 456 to 3,517 s each on 16 vCPUs (AMD EPYC, Intel Xeon).", "r²SCAN response to a field in VASP, 4 runs (96 to 104 atoms): 1,126 to 2,889 s each on 16 vCPUs (AMD EPYC, Intel Xeon).", "r²SCAN+rVV10 force constants in VASP, 4 runs (96 to 104 atoms): 705 to 1,386 s each on 16 vCPUs (AMD EPYC).", "r²SCAN+rVV10 elastic constants in VASP, 6 runs (96 to 104 atoms): 1,229 to 2,309 s each on 16 vCPUs (AMD EPYC).", "HSE06 levels in VASP, 4 runs (96 to 104 atoms): 170 to 356 s each on 16 vCPUs (AMD EPYC, Intel Xeon).", "r²SCAN optical spectrum in VASP, 4 runs (96 to 104 atoms): 811 to 1,772 s each on 16 vCPUs (AMD EPYC, Intel Xeon)."]}